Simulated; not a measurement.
{"formula": "RbLa2NbO6", "space_group": "C2/m", "property": "spin–orbit splittings at the band edges", "method": {"name": "r²SCAN with spin–orbit coupling", "program": "dft", "known_error": "In our tests on 11 semiconductors with no atom heavier than tellurium, r²SCAN's split-off energies were typically 5% under the measured ones (in Carrier and Wei, arXiv:cond-mat/0403409), while its gaps are usually too narrow, and its spin splittings have had only one test against measurement (Sakano et al., arXiv:1205.3005)."}, "notes": ["The bands, and so the gap, were made self-consistent with spin–orbit coupling, with no atom moved.", "The crystal has an inversion, which with time reversal keeps every level twofold, so no band's spins are split.", "Coordinates of k are in the reciprocal axes of the conventional cell.", "The remaining notes are on the crystal's structure and ground state.", "In a wide-gap oxide of Ti, V, Nb, Ta, Mo or W, the gap in r²SCAN is typically 0 to 15% below the measured edge of absorption, by our tests."], "values": {"r²SCAN_gap_without_the_coupling_eV": 4.22, "r²SCAN_gap_with_the_coupling_eV": 4.22, "valence_top_at": "near k = (0.67, 0, 0.08)", "conduction_bottom_at": "near k = (0.92, 0, 0.12)", "valence_spin_splitting_meV": 0, "valence_spin_splitting_coefficient_α_eV_Å": 0, "conduction_spin_splitting_meV": 0, "conduction_spin_splitting_coefficient_α_eV_Å": 0}, "structure": {"cell": {"a": 12.926, "b": 5.825, "c": 8.966, "beta": 106.24}, "sites": [["Rb", "4i", 0.1182, 0, 0.4779], ["La", "4i", 0.1303, 0, 0.9306], ["La", "4i", 0.4125, 0, 0.7957], ["Nb", "4i", 0.3411, 0, 0.2928], ["O", "4g", 0, 0.2518, 0], ["O", "4i", 0.3303, 0, 0.4926], ["O", "8j", 0.0513, 0.2728, 0.7149], ["O", "8j", 0.2364, 0.2305, 0.1694]], "relaxed_in": "r²SCAN", "starting_structure": "a guess, made by putting other elements into another crystal's structure, and relaxing or resizing it with learned potentials"}, "ground_state": {"method": "r²SCAN", "program": "dft", "energy_above_hull_meV_per_atom": 0, "magnetic_order": "none"}, "notes_on_the_results": {"notes": ["Without the coupling, neither edge is a threefold level that lies clear of the other bands, so no split-off energy is given."]}, "run_times": {"this_property": ["r²SCAN+SOC single point with band energies (20 atoms, 30 k-points, with a search for the band edges over many further k-points): 25 s on 16 vCPUs (AMD EPYC)."]}}